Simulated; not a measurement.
{"formula": "BiInNbO6", "space_group": "P4_2nm", "property": "magnetic ground state among collinear orders", "method": {"name": "r²SCAN", "program": "dft", "known_error": "On oxides and halides that come out as metals without a U in our tests, it told rightly whether a magnet has a net moment or is an antiferromagnet in 25 of 44, and gave moments to 32 of 38 that have no magnetic order. Its competing phases and elements may have used any of our builds. Put on one zero, their energies agreed within 0.13 meV per atom in nine of ten, but about one magnetic run in fifty ended in another state."}, "notes": ["The values leave out spin–orbit coupling."], "caution": "Some of these results are doubtful; see the notes after them.", "values": {"magnetic_order": "none", "kind_of_order_is_decided_in_this_method": true, "net_moment_μB_per_formula_unit": 0.0}, "structure": {"cell": {"a": 4.883, "c": 10.002}, "sites": [["Bi", "2a", 0, 0, 0], ["In", "2a", 0, 0, 0.3271], ["Nb", "2a", 0, 0, 0.6675], ["O", "4c", 0.1819, 0.1819, 0.5028], ["O", "4c", 0.192, 0.192, 0.8079], ["O", "4c", 0.2094, 0.2094, 0.1639]], "relaxed_in": "r²SCAN", "starting_structure": "a calculated one from the Alexandria database"}, "ground_state": {"method": "r²SCAN", "program": "dft", "energy_above_hull_meV_per_atom": 101}, "notes_on_the_results": {"notes": ["No lower state came from starting with parallel spins.", "By the formula's charges, its Bi has a partly filled s shell, so in the real crystal those ions may split into two valences and open a gap. In our tests BaBiO₃, SrBiO₃ and BiO₂ were metals with one Bi site, but had gaps in lower forms with two."]}}